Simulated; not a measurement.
{"formula": "Ba3As2O", "space_group": "Pbam", "property": "refractive index and optical absorption", "method": {"name": "r²SCAN+rVV10 by independent particles, moved to HSE06's gap, without excitons, local fields, phonons or spin–orbit coupling", "program": "dft", "known_error": "In our tests on 54 crystals with direct gaps over 1.2 eV, it missed the refractive index measured below the gap by 3% on average, while Abbe numbers were about a quarter too high, and absorption near the edge was often only half the measured."}, "notes": ["Local fields, which are strong in a molecule or a molecular ion, would lower the index most along its bonds, and can halve the birefringence.", "The onsets share the error of HSE06's gap. In our tests on 150 semiconductors to which it gave 1 to 4 eV, HSE06 missed the measured gap by 0.3 eV on average, and was up to about 1 eV too narrow in ionic ones."], "caution": "Some of these results are doubtful; see the notes after them.", "values": {"refractive_index_at_long_wavelengths": 2.73, "electronic_permittivity": 7.43, "refractive_index_at_589_nm": 2.93, "refractive_index_at_589_nm_by_polarisation": {"along a": 3.05, "along b": 2.84, "along c": 2.91}, "birefringence_at_long_wavelengths": 0.152, "birefringence_at_589_nm": 0.208, "abbe_number": null, "onset_of_direct_absorption_at_1_per_μm_eV": 1.46, "onset_above_band_gap_eV": 0.38, "onset_of_direct_absorption_at_10_per_μm_eV": 2.51, "direct_absorption_at_589_nm_per_μm": 7.0, "efficiency_of_an_ideal_solar_cell_0.5_μm_thick_by_direct_absorption_percent": 22.2}, "structure": {"cell": {"a": 11.675, "b": 11.767, "c": 5.001}, "sites": [["Ba", "4g", 0.0178, 0.1754, 0], ["Ba", "4g", 0.1798, 0.5063, 0], ["Ba", "4h", 0.2415, 0.7453, 0.5], ["As", "4h", 0.0131, 0.3953, 0.5], ["As", "4h", 0.1054, 0.9887, 0.5], ["O", "4g", 0.2359, 0.2099, 0]], "relaxed_in": "r²SCAN+rVV10", "starting_structure": "a guess, made by putting other elements into another crystal's structure, and relaxing or resizing it with learned potentials"}, "ground_state": {"method": "r²SCAN+rVV10", "program": "dft", "energy_above_hull_meV_per_atom": 0, "magnetic_order": "none"}, "notes_on_the_results": {"notes": ["Every transition is moved up by 0.35 eV, which makes the least direct gap 1.13 eV, as in HSE06. The band gap in HSE06 is 1.08 eV, and without phonons nothing is absorbed between the two.", "The transition across r²SCAN+rVV10's least direct gap, at Γ, is forbidden or nearly so: its Kane energy 2|p|²/m is under 0.01 eV. The first transition at that point whose mean Kane energy is 1 eV or more lies 1.53 eV higher.", "Direct absorption that is under 1 per μm, but can still matter in a thick piece, begins at the least direct gap of 1.13 eV.", "Some polarisation reaches 1 per μm at 1.41 eV, and at 1.61 eV all of them do, a spread of 0.20 eV. By axis, it is first reached at 1.41 eV along a, 1.47 eV along b and 1.61 eV along c. In between, the strongest absorption falls back to 1.7 per μm, at 1.50 eV.", "Up to 8 eV, the mean ε₂, smoothed by 0.1 eV, has a peak of 11 at 3.7 eV.", "Light of 589 nm lies above the direct gap, so the index there is the real part of a complex one, which we haven't tested and which can change fast with the wavelength. The mean index rises by 0.0485 from 656 to 486 nm, for an Abbe number of 39.9, which doesn't count, since the crystal absorbs at or near those wavelengths.", "Sunlight (AM1.5G) offers 44.5 mA/cm² above the band gap of 1.08 eV, of which a film 500 nm thick on a mirror, with no reflection at its front, absorbs 30.8. With only the radiative loss of a perfect absorber with that gap, a film's efficiency would be 22.2%.", "The remaining notes are on the crystal's structure and ground state.", "At its size, the gap in r²SCAN+rVV10 is typically 20 to 40% too narrow, by our tests, and can be under half the real one."]}, "run_times": {"this_property": ["HSE06 single point with band energies (24 atoms, 20 k-points, bands at 5 k-points): 35 s on 32 vCPUs (AMD EPYC).", "r²SCAN+rVV10 single point with independent-particle optics (24 atoms, 63 k-points, 313 bands, k·p interpolation between the k-points): 77 s on 16 vCPUs (AMD EPYC).", "r²SCAN+rVV10 single point with independent-particle optics (24 atoms, 63 k-points, 1 k-point for the optics, 98 empty bands): 40 s on 16 vCPUs (AMD EPYC).", "Together these used 50 vCPU-minutes."]}}